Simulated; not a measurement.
{"formula": "LuNiSi3", "space_group": "Cmmm", "property": "sound speeds, the Debye temperature, and rough estimates of the thermal conductivity", "method": {"name": "Christoffel's equation for sound, starting from the crystal as relaxed in LDA", "program": "dft", "run_in": "LDA", "by_quantity": ["Debye temperature, longitudinal speed of sound, transverse speed of sound: LDA, from the elastic constants"], "in_general": "The elastic constants, from strained cells in the ground state's own method, give the speeds and the Debye temperature. Cahill's model gives the conductivity of a glass, and Slack's formula a rough one for the crystal, with no scattering calculated and the anharmonicity guessed from Poisson's ratio. In our test on 51 measured crystals, with r²SCAN's elastic constants, Slack's was typically off by a factor of 2.6, either way. The ground state's own program gives the stresses. Our own scripts fit the elastic constants to them, and apply the published formulas."}, "structure": {"cell": {"a": 3.829, "b": 20.533, "c": 3.819}, "sites": [["Lu", "4i", 0, 0.1696, 0], ["Ni", "4j", 0, 0.3883, 0.5], ["Si", "4i", 0, 0.4431, 0], ["Si", "4j", 0, 0.057, 0.5], ["Si", "4j", 0, 0.2821, 0.5]], "relaxed_in": "LDA", "starting_structure": "a calculated one, made by putting other elements into a structure from the Materials Project or the Crystallography Open Database and relaxing it with the learned potential PET-OMat"}, "values": {"longitudinal_sound_speed_of_a_polycrystal_in_km/s": 6.19, "shear_sound_speed_of_a_polycrystal_in_km/s": 3.68, "Debye_mean_of_the_sound_speeds_in_km/s": 4.07, "highest_sound_speed_in_any_direction_in_km/s": 6.95, "lowest_sound_speed_in_any_direction_in_km/s": 3.52, "acoustic_impedance_of_a_polycrystal_in_MRayl": 43.6, "Debye_temperature_from_the_elastic_constants_in_K": 491, "least_lattice_thermal_conductivity_at_300_K_by_Cahill's_model_in_W/(m_K)": 1.06, "lattice_thermal_conductivity_at_300_K_by_Slack's_formula_in_W/(m_K)": null}, "notes_on_the_results": {"notes": ["Sound, from the elastic constants by the DFT code's LDA: in a polycrystal 6.19 km/s lengthwise and 3.68 in shear, from a bulk modulus of 143 GPa, a shear modulus of 95.2 GPa and a density of 7.03 g/cm³. Its acoustic impedance is 43.6 MRayl.", "The three waves' speeds in km/s are 6.19, 3.77 and 3.52 along a; 6.95, 3.77 and 3.52 along b; 5.81, 3.52 and 3.52 along c. Over all directions they range from 3.52 to 6.95.", "Debye temperature: 491 K, from a mean speed of 4.07 km/s, which is over the single crystal's directions and weights the slowest waves most.", "Cahill's model gives 1.06 W/(m K) at 300 K for the conductivity that its lattice would have as a glass, which is roughly the least that it could have.", "In LDA it is a metal, whose electrons carry and scatter heat, so Slack's estimate is left out."]}, "run_times": {"this_calculation": ["LDA relaxation in a fixed cell for the elastic constants, 6 runs (10 atoms, 18×18×18 k-mesh): from 2.9 min (4 steps) to 15 min (8 steps) on 16 vCPUs, summing to 46 min."]}}